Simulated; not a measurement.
{"formula": "KTe3O6F", "space_group": "R-3", "property": "large polarons", "method": {"name": "r²SCAN, by Fröhlich's model and Feynman's solution of it, from the band masses, the Born charges and the vibrations at Γ", "program": "dft", "known_error": "In our tests on six simple semiconductors and halides, the electrons' coupling lay within 20% of the value that follows from measurements in five (listed by Devreese, arXiv:cond-mat/0004497) and was half of it in CuCl (whose measured phonon we took from memory), and holes, edges of d or f bands and compounds of Pb, Bi or Po weren't tested."}, "notes": ["Spin–orbit coupling is left out. Where an edge is made of the levels of Te, other than s levels, it can change that carrier's mass severalfold, and the other values change with the mass.", "Masses are in electron masses, at the polar phonons' energy from each band edge, and α is the Fröhlich coupling. The model leaves out short-range forces, which can trap a carrier whatever its α.", "Here k is in the reciprocal vectors of the cell that is given.", "The remaining notes are on the crystal's structure and ground state.", "The gap in r²SCAN is typically 20 to 30% too narrow, by our tests."], "caution": "Some of these results are doubtful; see the notes after them.", "structure": {"cell": {"a": 9.461, "c": 14.125}, "sites": [["K", "6c", 0, 0, 0.1541], ["Te", "18f", 0.018, 0.2649, 0.6291], ["O", "18f", 0.0343, 0.4749, 0.6213], ["O", "18f", 0.0363, 0.5705, 0.9204], ["F", "6c", 0, 0, 0.3431]], "relaxed_in": "r²SCAN", "starting_structure": "a measured one from the Crystallography Open Database"}, "values": {"electron_frohlich_coupling": null, "electron_polaron_binding_meV": null, "electron_polaron_mass_m_e": null, "hole_frohlich_coupling": 5.62, "hole_polaron_binding_meV": null, "hole_polaron_mass_m_e": null, "mean_longitudinal_polar_phonon_meV": 53}, "ground_state": {"method": "r²SCAN", "program": "dft", "energy_above_hull_meV_per_atom": 0, "magnetic_order": "none"}, "notes_on_the_results": {"notes": ["ε∞ is 3.83 and ε₀ is 19.7, and 1/ε∞ − 1/ε₀, as a mean over directions, is 0.204. The longitudinal polar modes that screen most lie between 25 and 92 meV. One mean stands for them only roughly.", "Electrons, at a point near k = (0.15, 0.16, 0): the conductivity mass is 1.2, and α uses ⟨√m⟩² = 1.4. Summed over the polar modes, α is 4.09, and with a mean phonon of 52 meV the length √(ħ/2mω) is 7.1 Å. The polaron is bound by 227 meV, and its mass is 4.9. With the band's anisotropy, the coupling is taken to add to the polaron's mass as α = 5.08 would in a round band. By direction and band, the masses run from about 0.54 to 3.0 or more, so one mass stands for them only roughly. None of these numbers for the electrons counts as a value, since in r²SCAN another valley at the zone-boundary point k = (0, 0, 1.5), or a flat stretch of the band, lies within 0.05 eV of their edge, and the model leaves that out.", "Holes, at the zone-boundary point k = (0, 0, 1.5): the conductivity mass is 2.1, and α uses ⟨√m⟩² = 2.7. Summed over the polar modes, α is 5.62, and with a mean phonon of 50 meV the length √(ħ/2mω) is 5.3 Å. The polaron is bound by 312 meV, and its mass is 42. With the band's anisotropy, the coupling is taken to add to the polaron's mass as α = 7.42 would in a round band. By direction and band, the masses run from about 1.4 to 21 or more, so one mass stands for them only roughly. The polaron's binding and mass count as no value, since so strongly coupled a carrier may well trap itself and hop, which a large polaron's model doesn't describe."]}, "run_times": {"this_property": ["r²SCAN DFPT Γ-point phonons, permittivity and Born charges with their ground state (22 atoms, 32 k-points, further k-points of its own for the field's response): 42 s on 16 vCPUs (AMD EPYC).", "r²SCAN single point with band energies, 2 runs (22 atoms, 32 k-points): 12 s (bands at 77 k-points) and 28 s (bands at 393 k-points) on 16 vCPUs (AMD EPYC).", "r²SCAN single point with band energies, 3 runs (22 atoms, 32 k-points): from 8 s to 12 s (both of those: bands at 3 k-points) on 4 vCPUs (AMD EPYC), summing to 29 s.", "Together these used 24 vCPU-minutes."]}}